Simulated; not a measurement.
{"material": "amorphous SiO₂/largely crystalline HfO₂ with an oxide layer of 75% Ca and 25% Zr", "family": "dipole layers between amorphous silica and largely crystalline hafnia", "design": {"dopant": "Ca", "codopant": "Zr", "share": 25}, "added_cations_1e14_per_cm2": {"Ca": 5.44, "Zr": 1.81}, "method": "Learned potentials made this structure. NEP89 quenched the two films, and PET-MAD relaxed them, and then, with every mass set to 25 u, melted the middle of the stack at 5000 K, held it at 3200 K for 4.5 ps, cooled it to 1400 K in 9 ps and then to 100 K, and relaxed it. r²SCAN at 500 eV (PAW, Γ point, dipole correction) then relaxed it for up to 12 steps, towards 0.12 eV/Å. Atoms tagged 0 stayed where the potentials put them, and those tagged 2 moved as one body. The undoped stacks' and crystalline oxides' values were calculated beforehand in the DFT code, with the same PAW files. A threshold shift is the vacuum step of a blank, which is the same stack with a layer of HfO₂, less this stack's.", "check_against_measurements": "This method missed its check: for six elements, differences between mean shifts were 0.32 V off, where 0.25 was allowed and predicting no change gives 0.44. That supports a large change's direction, and not its size. The other quantities are unchecked. No measured shift was compared for Ca. No measured shift was compared for Zr.", "limits": "There is no silicon channel, gate metal or fixed charge, and the layer was put at the interface by hand. The potentials have no explicit long-range electrostatics. PET-MAD's energies favour large dipoles more than r²SCAN's do, so it probably exaggerates differences between layers. The slab's free faces can set its gap. The melt's height is fixed by an assumed volume for each oxide, which the added thickness mostly repeats.", "note": "This is one small glass. Its step scatters from glass to glass by 0.6 to 1.2 V, depending on the layer, so only the mean of many is a prediction. A state's shares are as the DFT code divides it among the atoms, and another division would give other shares.", "zero_of_the_shifts": "The blank only adds HfO₂ to HfO₂, which should shift nothing, yet its vacuum step lies 0.26 ± 0.05 V from that of the stack with no layer, for an unknown cause. So the zero of these shifts is unsure by about that much, and those from the blank were mostly more negative than the measured ones.", "threshold_shift_of_all_cells_V": {"mean": -0.646, "standard_error": 0.07, "cells": 127, "mean_from_the_stack_with_no_layer": -0.382}, "r2SCAN": {"vacuum_step_hafnia_less_silica_eV": -0.384, "slab_gap_eV": 4.331, "highest_filled_state_shares": {"Si": 0.01, "O": 0.95, "Hf": 0.03, "Ca": 0.01, "Zr": 0.0}, "lowest_empty_state_shares": {"Si": 0.26, "O": 0.66, "Hf": 0.01, "Ca": 0.04, "Zr": 0.03}, "threshold_shift_V": -0.857, "largest_force_left_eV_per_angstrom": 1.242, "dopants": {"Ca": {"effective_coordination_number": 4.84, "oxygen_bond_angstrom": 2.341, "share_of_its_oxygens_on_Si": 0.68, "share_of_its_oxygens_on_Hf": 0.46}, "Zr": {"effective_coordination_number": 5.04, "oxygen_bond_angstrom": 2.053, "share_of_its_oxygens_on_Si": 0.36, "share_of_its_oxygens_on_Hf": 0.55}}, "Si_O_Si_bridges": 40, "oxygens_on_one_Si": 16, "O_O_bonds": 0}, "structure_from_the_learned_potentials": {"cell_angstrom": [10.5, 10.5, 29.0], "elements": "Si Si O O O O Si Si O Si Si Si O O Si O O O O O Si Si Si O Si Si O O Si Si O Si O O O O O Si Si O O O O O O O O O O O Si O Si O O O Si O O O Si O O O O O O O O Si Si O O O O O Hf Hf Hf O O O Hf O O O O O Hf O Hf O Hf O O O O Hf O O Hf O Hf Hf Hf O O Hf Hf O Hf O O O O O Hf O O O O O Hf Hf Hf O Hf O Hf O O O O O O Hf O O O O O Hf O Hf Ca O Zr O Ca Ca O Ca O Zr O O O O Ca O Ca O", "tags": "111011101000100000101010100111110001000011100110010010100101111001100101112111111212122221212121122212221112112222121112212121122211112222221121111111111111111111", "positions_angstrom": [[2.346, 9.383, 14.212], [8.145, 1.021, 9.364], [1.858, 5.763, 9.729], [2.651, 1.291, 7.356], [0.828, 9.792, 14.459], [7.037, 9.279, 12.462], [9.482, 7.467, 16.388], [8.625, 1.405, 6.247], [9.354, 7.859, 12.208], [2.862, 2.906, 7.287], [1.826, 6.92, 8.639], [10.411, 3.842, 6.197], [8.896, 8.98, 16.441], [6.499, 3.457, 7.52], [7.624, 4.631, 7.564], [4.256, 3.054, 6.365], [7.015, 5.874, 6.74], [8.949, 10.359, 5.824], [7.524, 4.429, 14.285], [7.37, 8.236, 5.698], [2.567, 1.123, 12.177], [3.783, 0.12, 7.394], [2.636, 4.401, 10.016], [3.461, 9.398, 6.362], [7.785, 7.932, 11.904], [7.291, 8.768, 8.905], [8.755, 1.414, 7.89], [9.086, 0.538, 13.519], [0.394, 3.23, 11.812], [8.213, 3.804, 10.285], [3.052, 4.316, 13.61], [6.94, 5.046, 12.883], [2.096, 7.242, 5.493], [6.136, 8.044, 8.014], [7.091, 1.838, 5.76], [5.454, 4.431, 12.82], [9.135, 4.276, 7.11], [0.604, 6.722, 5.981], [6.324, 7.329, 6.551], [3.176, 3.6, 8.745], [10.071, 6.777, 15.076], [4.006, 8.337, 10.933], [7.411, 2.379, 9.99], [7.843, 4.937, 9.128], [9.776, 2.42, 5.615], [7.487, 7.945, 10.284], [1.717, 8.344, 9.491], [1.421, 3.504, 6.78], [3.222, 7.095, 7.816], [1.654, 3.484, 10.832], [3.409, 7.758, 6.338], [8.639, 8.682, 7.945], [6.858, 2.987, 14.899], [4.869, 7.239, 5.829], [2.368, 8.04, 13.297], [10.0, 7.893, 5.716], [8.78, 8.806, 6.297], [2.327, 0.001, 10.988], [7.026, 10.352, 9.152], [7.75, 4.438, 11.664], [3.994, 3.842, 12.414], [6.648, 1.9, 13.684], [3.395, 9.287, 15.451], [5.224, 0.85, 7.169], [3.758, 9.966, 8.855], [3.824, 4.773, 11.064], [6.893, 6.669, 12.644], [0.204, 5.249, 5.36], [0.657, 6.54, 7.598], [3.021, 9.227, 10.097], [5.748, 2.313, 6.648], [8.951, 0.488, 10.684], [0.807, 4.193, 17.909], [6.249, 9.548, 19.836], [7.862, 2.473, 23.635], [3.683, 9.566, 19.487], [3.615, 4.45, 15.594], [4.726, 4.26, 19.468], [4.569, 7.738, 19.518], [8.65, 4.21, 17.964], [5.375, 3.194, 15.484], [2.613, 5.978, 23.628], [7.424, 5.954, 18.455], [10.304, 2.476, 23.577], [5.883, 7.539, 17.933], [7.864, 5.972, 23.63], [2.606, 9.477, 23.632], [10.258, 7.729, 21.621], [9.009, 7.725, 23.207], [8.893, 2.464, 19.722], [6.422, 9.473, 22.107], [0.944, 2.48, 19.947], [9.01, 0.722, 23.209], [3.312, 7.579, 17.737], [7.535, 4.22, 21.818], [2.072, 5.608, 16.012], [6.058, 5.989, 20.029], [3.756, 0.724, 23.208], [5.008, 0.723, 21.623], [7.537, 0.721, 21.821], [10.191, 0.842, 19.397], [5.009, 7.722, 21.62], [3.756, 7.726, 23.204], [3.759, 4.225, 23.209], [4.843, 0.646, 19.551], [6.001, 9.385, 16.14], [3.464, 4.428, 17.773], [1.173, 5.978, 22.101], [4.643, 7.887, 16.255], [6.174, 4.283, 18.093], [6.422, 5.972, 22.106], [7.536, 7.724, 21.819], [5.008, 4.223, 21.624], [10.26, 0.724, 21.622], [8.245, 8.048, 18.852], [10.305, 5.977, 23.574], [2.067, 5.996, 18.011], [3.535, 5.978, 19.687], [3.642, 2.324, 19.238], [2.286, 7.728, 21.813], [2.288, 0.727, 21.816], [0.699, 1.155, 17.674], [6.422, 2.47, 22.108], [7.188, 9.47, 17.806], [1.17, 9.478, 22.102], [8.508, 0.524, 18.178], [2.092, 2.612, 17.942], [10.3, 9.478, 23.577], [1.173, 2.476, 22.104], [2.611, 2.477, 23.633], [6.152, 2.475, 19.975], [0.391, 9.471, 19.868], [8.87, 5.856, 19.865], [5.903, 0.896, 17.819], [5.047, 9.473, 23.575], [9.01, 4.222, 23.205], [5.053, 2.473, 23.581], [5.055, 5.977, 23.58], [7.858, 9.473, 23.64], [2.287, 4.226, 21.818], [8.226, 6.441, 16.671], [10.028, 4.19, 19.515], [10.259, 4.222, 21.619], [10.031, 7.63, 19.553], [4.312, 7.06, 12.614], [4.697, 6.268, 15.148], [7.628, 0.668, 12.419], [2.864, 2.478, 16.121], [0.031, 9.869, 12.202], [4.613, 0.882, 15.662], [0.9, 6.011, 19.875], [9.468, 4.624, 15.796], [1.021, 1.731, 12.353], [7.428, 2.484, 18.268], [7.939, 2.506, 16.018], [9.71, 3.256, 10.634], [0.154, 7.225, 17.61], [3.758, 2.261, 12.031], [9.87, 0.385, 15.755], [0.081, 4.253, 12.975], [0.574, 6.501, 13.24], [3.041, 0.256, 13.468]]}, "structure_after_r2SCAN": {"cell_angstrom": [10.5, 10.5, 29.0], "elements": "Si Si O O O O Si Si O Si Si Si O O Si O O O O O Si Si Si O Si Si O O Si Si O Si O O O O O Si Si O O O O O O O O O O O Si O Si O O O Si O O O Si O O O O O O O O Si Si O O O O O Hf Hf Hf O O O Hf O O O O O Hf O Hf O Hf O O O O Hf O O Hf O Hf Hf Hf O O Hf Hf O Hf O O O O O Hf O O O O O Hf Hf Hf O Hf O Hf O O O O O O Hf O O O O O Hf O Hf Ca O Zr O Ca Ca O Ca O Zr O O O O Ca O Ca O", "tags": "111011101000100000101010100111110001000011100110010010100101111001100101112111111212122221212121122212221112112222121112212121122211112222221121111111111111111111", "positions_angstrom": [[2.287, 9.458, 14.303], [8.146, 1.02, 9.338], [1.851, 5.768, 9.714], [2.651, 1.291, 7.356], [0.701, 9.646, 14.153], [6.921, 9.257, 12.38], [9.136, 7.403, 16.052], [8.625, 1.405, 6.247], [9.325, 7.984, 12.072], [2.862, 2.906, 7.287], [1.826, 6.92, 8.639], [10.411, 3.842, 6.197], [8.55, 8.917, 16.109], [6.499, 3.457, 7.52], [7.624, 4.631, 7.564], [4.256, 3.054, 6.365], [7.015, 5.874, 6.74], [8.949, 10.359, 5.824], [7.418, 4.349, 14.222], [7.37, 8.236, 5.698], [2.546, 1.124, 12.166], [3.783, 0.12, 7.394], [2.617, 4.407, 10.005], [3.461, 9.398, 6.362], [7.772, 7.949, 11.86], [7.291, 8.768, 8.905], [8.755, 1.414, 7.89], [9.011, 0.581, 13.366], [0.363, 3.22, 11.865], [8.217, 3.798, 10.277], [2.932, 4.45, 13.42], [6.916, 5.05, 12.84], [2.096, 7.242, 5.493], [6.136, 8.044, 8.014], [7.091, 1.838, 5.76], [5.387, 4.543, 12.767], [9.135, 4.276, 7.11], [0.604, 6.722, 5.981], [6.324, 7.329, 6.551], [3.176, 3.6, 8.745], [9.803, 6.707, 14.783], [3.894, 8.293, 10.94], [7.415, 2.374, 9.965], [7.843, 4.937, 9.128], [9.776, 2.42, 5.615], [7.413, 7.903, 10.249], [1.688, 8.365, 9.44], [1.421, 3.504, 6.78], [3.222, 7.095, 7.816], [1.631, 3.585, 10.916], [3.409, 7.758, 6.338], [8.639, 8.682, 7.945], [6.649, 2.912, 14.678], [4.869, 7.239, 5.829], [2.831, 7.965, 13.802], [10.0, 7.893, 5.716], [8.78, 8.806, 6.297], [2.332, 0.003, 10.968], [7.026, 10.352, 9.152], [7.691, 4.409, 11.631], [3.962, 3.885, 12.333], [6.509, 1.94, 13.374], [2.981, 9.657, 15.771], [5.224, 0.85, 7.169], [3.758, 9.966, 8.855], [3.886, 4.747, 10.94], [6.924, 6.667, 12.621], [0.204, 5.249, 5.36], [0.657, 6.54, 7.598], [2.986, 9.226, 10.075], [5.748, 2.313, 6.648], [8.986, 0.48, 10.6], [0.4, 4.149, 17.539], [5.817, 9.474, 19.535], [7.413, 2.428, 23.312], [3.251, 9.503, 19.194], [3.444, 4.41, 15.46], [4.335, 4.205, 19.175], [4.155, 7.696, 19.21], [8.235, 4.14, 17.65], [5.128, 3.143, 15.162], [2.163, 5.933, 23.305], [7.015, 5.891, 18.1], [9.854, 2.431, 23.254], [5.458, 7.542, 17.593], [7.415, 5.927, 23.306], [2.156, 9.432, 23.309], [9.808, 7.684, 21.298], [8.559, 7.68, 22.884], [8.494, 2.412, 19.427], [5.972, 9.428, 21.784], [0.539, 2.457, 19.614], [8.56, 0.677, 22.886], [2.9, 7.502, 17.447], [7.086, 4.174, 21.495], [1.761, 5.554, 15.675], [5.64, 5.942, 19.682], [3.306, 0.679, 22.884], [4.558, 0.678, 21.3], [7.088, 0.676, 21.498], [9.798, 0.789, 19.094], [4.559, 7.677, 21.297], [3.306, 7.681, 22.881], [3.309, 4.18, 22.886], [4.427, 0.563, 19.242], [5.68, 9.295, 15.745], [3.046, 4.39, 17.52], [0.723, 5.933, 21.778], [4.206, 7.921, 15.966], [5.744, 4.214, 17.754], [5.973, 5.927, 21.783], [7.087, 7.679, 21.496], [4.558, 4.178, 21.301], [9.81, 0.679, 21.298], [7.833, 7.989, 18.52], [9.855, 5.932, 23.251], [1.663, 5.963, 17.746], [3.108, 5.927, 19.406], [3.246, 2.247, 18.903], [1.836, 7.683, 21.49], [1.838, 0.682, 21.493], [0.323, 1.105, 17.363], [5.972, 2.425, 21.784], [6.81, 9.403, 17.459], [0.72, 9.432, 21.779], [8.137, 0.425, 17.933], [1.702, 2.557, 17.623], [9.851, 9.432, 23.254], [0.723, 2.431, 21.781], [2.161, 2.432, 23.31], [5.73, 2.429, 19.657], [-0.027, 9.417, 19.555], [8.449, 5.802, 19.517], [5.545, 0.794, 17.527], [4.597, 9.428, 23.252], [8.56, 4.176, 22.882], [4.603, 2.428, 23.258], [4.605, 5.932, 23.257], [7.408, 9.428, 23.317], [1.837, 4.181, 21.495], [7.89, 6.387, 16.349], [9.615, 4.14, 19.182], [9.809, 4.177, 21.296], [9.603, 7.582, 19.237], [4.503, 7.054, 12.564], [4.521, 6.167, 15.082], [7.548, 0.639, 12.281], [2.578, 2.472, 15.844], [-0.018, 9.848, 11.993], [4.391, 0.904, 15.48], [0.476, 5.955, 19.551], [9.349, 4.551, 15.565], [1.004, 1.707, 12.298], [7.049, 2.4, 17.982], [7.582, 2.284, 15.832], [9.71, 3.275, 10.652], [-0.212, 7.181, 17.307], [3.722, 2.279, 12.043], [9.692, 0.239, 15.5], [0.001, 4.109, 13.122], [1.118, 6.176, 13.732], [3.009, 0.249, 13.46]]}, "run_times": ["melt and quench of 2 cells with the learned potential PET-MAD, 64 runs (162 atoms): 1,955 to 5,903 s each on 4 vCPUs (AMD EPYC, Intel Xeon).", "r²SCAN relaxation, 127 runs (162 atoms): 81 to 926 s each on 16 vCPUs (AMD EPYC, Intel Xeon).", "HSE06 single point, 4 runs (162 atoms): 489 to 983 s each on 16 vCPUs (AMD EPYC, Intel Xeon)."]}